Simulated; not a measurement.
{"material": "amorphous Si₉₄Zn₆ oxide", "nominal_atomic_percent": {"O": 65.99, "Si": 31.97, "Zn": 2.04}, "how_its_cells_were_made": "The learned potential PET-MAD-S 1.6 cooled 6 melts of about 100 atoms (starting temperature 4400 to 4500 K) at 97 to 99 K/ps, with its pressure corrected to DFT's, to 45% of their starting temperature, and then to 300 K in a few ps. VASP, in r²SCAN+rVV10 without spin, then relaxed each glass's atoms and volume at 0 K. Springs kept the hot anions from pairing. So fast a quench leaves more disorder than a real glass has, and the composition may really crystallise or unmix.", "cell": "Number 1 of 6. One cell's values scatter about the glass's.", "atoms_in_the_cell": {"O": 66, "Si": 32, "Zn": 2}, "structure": {"method": "A learned potential's quench, last relaxed in r²SCAN+rVV10 by our DFT code.", "cubic_cell_side_angstrom": 11.508, "positions_angstrom": {"O": [[5.52, 8.5, 0.85], [1.75, 11.16, 4.34], [3.71, 2.73, 10.42], [4.71, 4.48, 3.73], [8.44, 10.65, 5.68], [10.72, 0.21, 10.28], [5.08, 9.75, 10.24], [11.25, 2.42, 8.88], [7.53, 3.73, 6.63], [5.36, 7.27, 9.83], [5.78, 0.53, 0.72], [4.03, 9.86, 4.99], [9.58, 3.81, 4.95], [5.05, 2.57, 8.11], [3.26, 7.91, 11.33], [8.15, 11.24, 11.12], [11.03, 11.46, 5.67], [0.87, 3.85, 5.87], [6.17, 9.13, 3.37], [0.37, 9.19, 8.67], [11.23, 4.95, 9.9], [9.31, 5.91, 3.11], [3.36, 1.5, 1.21], [2.91, 9.68, 8.87], [11.5, 4.57, 3.39], [2.48, 3.27, 8.17], [2.72, 5.98, 4.49], [1.33, 1.65, 10.84], [10.15, 9.72, 0.29], [6.14, 11.36, 4.8], [1.68, 5.76, 11.35], [7.72, 2.17, 0.48], [3.45, 3.75, 5.9], [9.84, 10.86, 7.97], [6.95, 5.5, 8.54], [9.92, 0.89, 1.13], [4.47, 11.05, 2.73], [4.11, 5.73, 0.97], [6.52, 1.24, 9.78], [1.2, 0.18, 8.57], [10.23, 8.95, 6.63], [3.36, 0.1, 10.57], [8.86, 6.06, 6.82], [4.19, 7.64, 3.1], [0.25, 1.9, 4.11], [9.48, 3.38, 2.06], [2.0, 6.98, 2.07], [5.3, 1.95, 2.98], [4.47, 4.89, 9.21], [9.46, 8.61, 9.43], [1.95, 8.49, 4.29], [6.87, 0.78, 7.18], [10.78, 5.35, 1.0], [6.39, 6.56, 2.11], [1.8, 1.5, 6.2], [9.94, 3.01, 11.0], [7.11, 3.66, 4.04], [1.84, 9.92, 6.56], [9.14, 4.04, 8.65], [8.15, 1.59, 5.1], [11.15, 7.4, 11.01], [8.54, 7.62, 0.17], [6.09, 4.0, 1.66], [2.24, 3.51, 3.65], [4.7, 11.51, 8.3], [6.36, 5.36, 11.11]], "Si": [[7.36, 0.35, 5.71], [1.56, 10.15, 8.14], [8.15, 3.2, 5.21], [9.89, 10.55, 6.35], [3.29, 4.45, 4.45], [2.76, 6.62, 0.66], [9.75, 11.25, 11.48], [8.16, 4.87, 7.64], [10.37, 3.61, 9.57], [9.29, 2.37, 0.81], [5.69, 5.41, 1.05], [9.8, 8.32, 11.0], [2.4, 9.85, 5.05], [4.72, 0.9, 1.88], [0.82, 0.75, 5.1], [5.21, 10.35, 3.99], [4.8, 8.33, 10.92], [5.8, 5.73, 9.62], [0.37, 1.11, 9.63], [3.93, 3.39, 8.95], [5.82, 3.46, 3.16], [2.91, 1.53, 11.16], [10.26, 4.75, 2.4], [4.02, 10.66, 9.48], [2.13, 3.07, 6.6], [7.02, 0.9, 11.27], [10.32, 9.29, 8.26], [0.72, 3.45, 4.27], [0.07, 5.86, 11.19], [5.82, 1.17, 8.33], [5.56, 8.0, 2.37], [2.68, 7.27, 3.52]], "Zn": [[8.42, 6.82, 1.76], [9.37, 5.7, 5.09]]}}, "density": {"method": "The volume that VASP's r²SCAN+rVV10 gave after the learned potential's quench.", "known_error": "It was 4% from the measured density (root mean square) in 45 oxide glasses and dense films.", "g_per_cm3": 2.27}, "thermal_conductivity": {"method": "Calculated by the harmonic theory of Allen and Feldman, in r²SCAN+rVV10 without spin, by our plane-wave PAW DFT code. That relaxed the cell's atoms again at its volume, to 0.003 eV/Å, and found its force constants by perturbation theory, at 500 eV and Γ. They were interpolated to 4×4×4 wavevectors, with the long-ranged forces of the Born charges. A mode's diffusivity sums its couplings to the others by the heat flux, and we gave that sum's delta function a Gaussian's standard deviation of 1.5 meV, which is four spacings of the lower half of the modes. The modes have Bose–Einstein statistics, and the structure is frozen at every temperature. Anharmonicity, the long free paths of sound waves, any electrons' heat and a film's interfaces are left out.", "known_error": "It usually reads low, and it failed its check on films. For about 55 bulk oxide glasses at room temperature, it gave a median 0.8 of the measured value, and 0.65 to 1.1 for eight in ten. About a quarter of those were measured as diffusivities, which we multiplied by our own heat capacities. For 19 oxide and nitride films the median was 0.8 too, but that range was 0.5 to 1.6, and it predicted the changes between one laboratory's films no better than assuming none. In–Zn and In–Ga–Zn oxides read 0.45 to 0.75, and no oxide of Hf or Zr could be checked. Other temperatures are nearly unchecked, and the cold values can be much lower still, as Si₃N₄'s was at 100 K.", "at_300_k_w_per_m_k": 0.857, "along_x_y_and_z_at_300_k_w_per_m_k": [0.819, 0.85, 0.902], "by_temperature_w_per_m_k": {"100 K": 0.428, "150 K": 0.593, "200 K": 0.709, "250 K": 0.793, "300 K": 0.857, "400 K": 0.946, "500 K": 1.0, "600 K": 1.04}}, "dielectric_response": {"method": "Perturbation theory in r²SCAN+rVV10 by our DFT code, on a shifted 2×2×2 mesh, with the ions' part from the harmonic modes at Γ. One soft mode can dominate that part in a cell.", "known_error": "These weren't themselves checked against measurements. In 356 oxide cells both constants were a median 2% above those of a method in VASP, whose static constant erred by about 25% against measured oxides. That one was 1.6 to 1.8 times too high for five of nine films with much La or Zr, and only 0.4 to 0.6 of the four highest measured constants, those of Nb₂O₅, SrTa₂O₆, LaLuO₃ and a bismuth borate.", "electronic_dielectric_constant": 2.15, "static_dielectric_constant": 3.89, "mean_born_charges_e": {"O": -1.59, "Si": 3.17, "Zn": 1.79}}, "run_times": ["r²SCAN+rVV10 relaxation, perturbation theory with a field and Allen–Feldman sums in our DFT code (100 atoms): 414 s on 16 vCPUs (AMD EPYC)."]}